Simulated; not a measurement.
{"formula": "Cu2CoSnS4", "space_group": "I-42m", "property": "relaxed structure and ground state", "method": {"name": "r²SCAN", "program": "VASP 6.6.1", "in_general": "The crystal is relaxed with density functional theory in VASP, a plane-wave PAW code, using r²SCAN, a meta-GGA functional, with spin. DFT starts from a learned potential's guess (PET-MAD or PET-OMat) where that lies near the starting structure, and from the starting structure too where the guess goes far. A few collinear magnetic orders are tried wherever a moment survives, and the relaxation keeps the starting symmetry unless such an order lowers it. All this is at 0 K, for perfectly ordered crystals, without zero-point energy, spin–orbit coupling, a Hubbard U or long-range dispersion forces. VASP gives the energies, forces and stresses, and our own optimiser moves the atoms and the cell, with the stress corrected for the finite cutoff."}, "structure": {"cell": {"a": 5.376, "c": 10.718}, "sites": [["Cu", "4d", 0, 0.5, 0.25], ["Co", "2a", 0, 0, 0], ["Sn", "2b", 0, 0, 0.5], ["S", "8i", 0.2364, 0.2364, 0.1315]], "relaxed_in": "r²SCAN", "starting_structure": "a measured one from the Crystallography Open Database", "before_relaxation": {"space_group": "I-42m", "cell": {"a": 5.396, "c": 10.789}, "sites": [["Cu", "4d", 0, 0.5, 0.25], ["Co", "2a", 0, 0, 0], ["Sn", "2b", 0, 0, 0.5], ["S", "8i", 0.2421, 0.2421, 0.1332]]}}, "values": {"volume_Å3_per_atom": 19.36, "density_g_per_cm3": 4.64, "formation_energy_eV_per_atom": -0.473, "cohesive_energy_eV_per_atom": 3.9, "band_gap_eV": 0.68, "least_direct_gap_eV": 0.76, "magnetic_order": "antiferromagnetic", "net_spin_moment_μB_per_formula_unit": 0.0, "largest_atomic_spin_moment_μB": 2.25}, "measured": ["Measured at an unlisted temperature: a = 5.396 Å and c = 10.789 Å (Gulay et al., Journal of Alloys and Compounds 377, 306, 2004; COD 1533607). The relaxed volume is 1.4% smaller. In the measured cell, the relaxed fractional coordinates put every atom within 0.05 Å of its measured place."], "notes_on_the_results": {"notes": ["Relaxed Cu₂CoSnS₄: space group I-42m, 8 atoms in the primitive cell, 19.36 Å³ per atom, 4.64 g/cm³", "Neighbours: Cu has 4 S at 2.29 Å [CuS₄ tetrahedron]. Co has 4 S at 2.28 Å [CoS₄ tetrahedron, angles 104 to 112°]. Sn has 4 S at 2.45 Å [SnS₄ tetrahedron]. S has 1 Co at 2.28 Å, 2 Cu at 2.29 Å and 1 Sn at 2.45 Å. The shortest Cu–Co distance is 3.80 Å, Cu–Sn 3.80 Å, Cu–Cu 3.80 Å and Co–Sn 3.80 Å.", "Formation energy: −0.473 eV per atom, from fcc Cu (space group Fm-3m), ferromagnetic fcc Co (space group Fm-3m, lower in r²SCAN than its usual form), grey Sn (space group Fd-3m) and orthorhombic S₈ (space group Fddd).", "Magnetism: antiferromagnetic, with no net moment. Spins are opposed in half of the Co–Co pairs at 5.38 Å and in half at 6.57 Å. The spins form alternating (101) layers, 4.8 Å apart. The moments within atomic spheres, whose radii are about 0.4 of each atom's shortest bond and so grow with it, are Cu ±0.04, Co ±2.25, S ±0.05 μB.", "This is the lowest state found from five collinear starts. On the structure relaxed from parallel spins, rougher runs with fewer k-points give the states these energies in meV per Co, by the share of Co–Co pairs that are opposed: this order (half at 5.38 Å and half at 6.57 Å), −28; none at 5.38 Å and all at 6.57 Å, −16.9; all at 5.38 Å and half at 6.57 Å, −15.3; parallel, 0. With each relaxed and with the full k-points, this state lies 27 meV per Co below parallel spins. The list leaves out the state without moments, which lies at +1508.", "Band gap (r²SCAN): 0.68 eV, indirect. The least direct gap is 0.76 eV. That is in the zone of the magnetic cell, which is twice as large as the crystal's primitive cell and folds its bands."]}, "run_times": {"this_calculation": ["VASP, r²SCAN single point, 11 runs: from 50 s (8 atoms, 75 k-points, light settings) to 11 min (16 atoms, 54 k-points, spin-polarised, light settings) on 4 vCPUs (Intel Xeon), summing to 52 min.", "VASP, r²SCAN single point, 2 runs (16 atoms, 64 k-points, spin-polarised): 6.2 min (light settings) and 7.1 min on 16 vCPUs.", "The learned potential PET-OMat, finite-difference Hessian to precondition DFT's relaxation, 2 runs: 9 s (8 atoms) and 11 s (16 atoms) on 4 vCPUs (AMD EPYC).", "VASP, r²SCAN relaxation, 2 runs (spin-polarised, 3 steps): 3.9 min (8 atoms, 75 k-points) and 13 min (16 atoms, 30 k-points) on 16 vCPUs.", "VASP, r²SCAN single point with band energies (16 atoms, 64 k-points, bands at 189 k-points, spin-polarised): 44 min on 16 vCPUs (Intel Xeon).", "Together these used 23 vCPU-hours."]}}